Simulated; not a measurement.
{"material": "amorphous SiO₂/largely crystalline HfO₂ with an oxide layer of 75% Dy and 25% Ba", "family": "dipole layers between amorphous silica and largely crystalline hafnia", "design": {"dopant": "Dy", "codopant": "Ba", "share": 25}, "added_cations_1e14_per_cm2": {"Ba": 1.81, "Dy": 5.44}, "method": "Learned potentials made this structure. NEP89 quenched the two films, and PET-MAD relaxed them, and then, with every mass set to 25 u, melted the middle of the stack at 5000 K, held it at 3200 K for 4.5 ps, cooled it to 1400 K in 9 ps and then to 100 K, and relaxed it. r²SCAN in our DFT code at 500 eV (PAW, Γ point, dipole correction) then relaxed it for up to 12 steps, towards 0.12 eV/Å. Atoms tagged 0 stayed where the potentials put them, and those tagged 2 moved as one body. The undoped stacks' and crystalline oxides' values were calculated beforehand in our DFT code, with the same PAW files. A threshold shift is the vacuum step of a blank, which is the same stack with a layer of HfO₂, less this stack's. The learned potential is poor for open 4f shells, so it melted Y in place of Dy, and only the DFT relaxation tells the two apart. There Dy is trivalent, with its 4f electrons held in the core, so their levels are left out of the gap.", "check_against_measurements": "This method missed its check: for six elements, differences between mean shifts were 0.32 V off, where 0.25 was allowed and predicting no change gives 0.44. That supports a large change's direction, and not its size. The other quantities are unchecked. No measured shift was compared for Ba. Measured with Dy alone, in other stacks: about −0.25 V from a 1 nm cap, of which an unknown share reached the interface (Van Elshocht et al., Journal of Vacuum Science and Technology B 27, 209, 2009).", "limits": "There is no silicon channel, gate metal or fixed charge, and the layer was put at the interface by hand. The potentials have no explicit long-range electrostatics. PET-MAD's energies favour large dipoles more than r²SCAN's do, so it probably exaggerates differences between layers. The slab's free faces can set its gap. The melt's height is fixed by an assumed volume for each oxide, which the added thickness mostly repeats.", "note": "This is one small glass. Its step scatters from glass to glass by 0.6 to 1.2 V, depending on the layer, so only the mean of many is a prediction. A state's shares are as our DFT code divides it among the atoms, and another division would give other shares.", "caution": "Some of these results are doubtful; see the notes after them.", "zero_of_the_shifts": "The blank only adds HfO₂ to HfO₂, which should shift nothing, yet its vacuum step lies 0.26 ± 0.05 V from that of the stack with no layer, for an unknown cause. So the zero of these shifts is unsure by about that much, and those from the blank were mostly more negative than the measured ones.", "threshold_shift_of_all_cells_V": {"mean": -0.667, "standard_error": 0.075, "cells": 128, "mean_from_the_stack_with_no_layer": -0.402}, "r2SCAN": {"vacuum_step_hafnia_less_silica_eV": -1.087, "slab_gap_eV": 4.255, "highest_filled_state_shares": {"O": 0.95, "Si": 0.0, "Hf": 0.04, "Dy": 0.0, "Ba": 0.0}, "lowest_empty_state_shares": {"O": 0.46, "Si": 0.0, "Hf": 0.54, "Dy": 0.0, "Ba": 0.0}, "threshold_shift_V": -0.498, "largest_force_left_eV_per_angstrom": 0.101, "dopants": {"Ba": {"effective_coordination_number": 6.15, "oxygen_bond_angstrom": 2.788, "share_of_its_oxygens_on_Si": 0.42, "share_of_its_oxygens_on_Hf": 0.67}, "Dy": {"effective_coordination_number": 4.82, "oxygen_bond_angstrom": 2.23, "share_of_its_oxygens_on_Si": 0.44, "share_of_its_oxygens_on_Hf": 0.64}}, "Si_O_Si_bridges": 42, "oxygens_on_one_Si": 12, "O_O_bonds": 0}, "structure_from_the_learned_potentials": {"cell_angstrom": [10.5, 10.5, 29.0], "elements": "O O Si O O O O Si O O O Si O O O Si O Si Si O O O O O O O Si O Si Si O O O Si O O Si O Si O Si O O O O Si O O Si O Si O O O O Si O O Si O O Si Si O O Si Si O Si Si O O O Hf O Hf O Hf Hf Hf Hf Hf O O O O O Hf O O O O O O O Hf O Hf O Hf O Hf O O Hf O Hf O Hf O O O Hf O O O O Hf O O O O O Hf O Hf Hf O O O Hf O Hf O O O O Hf O Hf O O O O O Dy O Dy O O O Ba O Dy Dy O Dy Dy O O O O Ba", "tags": "0111011001111001111101001101100101010000011001100000110001111011000011011112221212222212111212112221222111221211112221221212112112111111222221211111111111111111111", "positions_angstrom": [[8.967, 6.445, 8.181], [4.196, 1.888, 14.1], [1.84, 7.947, 13.101], [5.073, 6.874, 9.669], [9.405, 0.626, 8.067], [7.808, 9.374, 14.474], [9.474, 4.735, 10.331], [9.169, 3.607, 6.312], [5.308, 5.463, 5.353], [1.494, 3.695, 10.403], [5.155, 9.826, 15.31], [8.555, 0.339, 14.667], [1.449, 8.388, 11.556], [7.286, 8.563, 7.945], [1.901, 3.538, 7.594], [3.749, 2.776, 12.82], [9.13, 0.059, 10.83], [2.021, 4.363, 9.005], [9.795, 10.28, 9.366], [3.06, 9.666, 9.941], [4.008, 9.13, 7.434], [3.615, 4.732, 9.183], [6.119, 5.39, 7.786], [0.86, 5.498, 8.854], [5.875, 7.291, 12.27], [5.498, 0.082, 11.468], [3.455, 10.267, 8.429], [1.128, 0.336, 12.045], [1.701, 9.814, 10.829], [6.698, 5.622, 6.234], [3.082, 10.198, 5.272], [9.69, 8.71, 9.067], [2.336, 0.606, 7.605], [10.07, 0.886, 11.891], [7.866, 4.524, 5.887], [3.656, 1.906, 11.43], [9.377, 0.523, 6.44], [7.292, 7.122, 5.878], [1.704, 3.716, 5.991], [3.676, 7.601, 5.138], [1.979, 0.696, 6.01], [0.849, 10.467, 9.621], [9.544, 2.946, 15.918], [3.804, 6.419, 7.318], [4.608, 0.813, 8.952], [6.294, 3.696, 11.529], [6.516, 5.143, 10.844], [8.884, 2.026, 5.988], [8.414, 7.812, 8.855], [9.402, 3.874, 7.897], [4.685, 5.792, 8.509], [0.396, 0.261, 5.863], [1.901, 6.323, 13.083], [3.249, 8.657, 13.486], [2.661, 4.949, 5.428], [9.754, 5.168, 8.802], [0.123, 4.007, 5.63], [0.738, 8.403, 14.231], [0.066, 3.89, 11.228], [4.912, 3.942, 12.483], [9.41, 0.821, 13.37], [7.172, 8.71, 6.311], [2.133, 5.044, 14.072], [5.976, 2.533, 10.455], [8.358, 9.813, 5.942], [4.127, 9.036, 5.817], [3.829, 6.07, 5.735], [2.122, 2.226, 5.435], [6.273, 6.748, 10.772], [4.933, 1.257, 10.535], [5.762, 9.239, 5.645], [7.63, 7.478, 10.249], [2.005, 4.814, 18.152], [7.306, 5.373, 16.672], [3.77, 6.76, 19.608], [3.984, 9.358, 22.327], [0.483, 5.477, 23.807], [2.232, 1.522, 23.43], [6.526, 9.012, 16.463], [7.48, 4.114, 22.337], [5.823, 7.27, 19.743], [2.233, 6.774, 23.435], [9.223, 5.525, 21.855], [7.485, 7.922, 23.862], [9.22, 0.274, 21.844], [0.482, 7.92, 23.858], [4.127, 9.386, 20.251], [0.482, 4.111, 22.332], [9.082, 0.31, 18.689], [8.404, 8.188, 17.053], [7.178, 3.329, 17.444], [5.735, 8.244, 22.046], [5.572, 8.529, 18.187], [2.231, 5.524, 21.852], [1.732, 2.494, 16.937], [0.391, 3.981, 16.944], [7.48, 2.669, 23.86], [7.482, 9.36, 22.327], [9.229, 2.998, 22.043], [9.195, 5.292, 19.68], [9.231, 8.244, 22.043], [0.481, 9.359, 22.329], [7.477, 0.227, 23.801], [0.486, 4.363, 20.291], [8.486, 1.687, 17.245], [0.417, 9.751, 20.215], [9.228, 1.524, 23.429], [5.73, 2.998, 22.046], [2.382, 10.141, 19.449], [5.734, 5.526, 21.854], [6.489, 1.841, 19.66], [9.538, 0.191, 15.947], [2.898, 2.804, 18.578], [7.524, 1.511, 15.095], [3.984, 0.224, 23.8], [2.234, 2.995, 22.04], [0.482, 2.668, 23.853], [10.059, 1.33, 20.003], [5.729, 0.275, 21.842], [3.983, 7.919, 23.858], [7.582, 4.208, 20.234], [2.232, 8.245, 22.043], [7.161, 9.272, 20.177], [5.734, 6.773, 23.44], [6.671, 0.396, 17.426], [5.898, 3.648, 19.155], [5.73, 1.52, 23.43], [9.235, 5.281, 17.627], [9.691, 2.762, 18.574], [0.474, 0.227, 23.8], [5.733, 0.087, 19.414], [0.256, 6.893, 19.535], [1.952, 5.89, 19.844], [4.574, 3.17, 17.554], [1.001, 4.939, 15.265], [1.46, 1.533, 19.516], [7.479, 5.478, 23.817], [9.231, 6.775, 23.439], [3.979, 2.667, 23.86], [3.982, 4.111, 22.334], [2.229, 0.272, 21.847], [3.857, 0.955, 18.785], [3.982, 5.477, 23.809], [3.975, 3.859, 20.079], [7.888, 6.866, 19.768], [5.473, 5.738, 13.97], [7.445, 3.447, 12.578], [9.18, 8.579, 19.174], [10.016, 2.37, 11.346], [6.043, 5.689, 18.348], [2.117, 9.309, 17.728], [3.497, 7.101, 16.932], [8.508, 5.861, 14.983], [9.361, 7.804, 15.154], [5.567, 2.223, 15.822], [10.491, 4.476, 12.708], [8.901, 3.888, 14.019], [5.271, 9.362, 13.159], [2.435, 3.636, 13.261], [6.081, 7.002, 15.777], [6.409, 4.255, 15.219], [3.549, 5.446, 14.813], [1.853, 0.23, 15.462]]}, "structure_after_r2SCAN": {"cell_angstrom": [10.5, 10.5, 29.0], "elements": "O O Si O O O O Si O O O Si O O O Si O Si Si O O O O O O O Si O Si Si O O O Si O O Si O Si O Si O O O O Si O O Si O Si O O O O Si O O Si O O Si Si O O Si Si O Si Si O O O Hf O Hf O Hf Hf Hf Hf Hf O O O O O Hf O O O O O O O Hf O Hf O Hf O Hf O O Hf O Hf O Hf O O O Hf O O O O Hf O O O O O Hf O Hf Hf O O O Hf O Hf O O O O Hf O Hf O O O O O Dy O Dy O O O Ba O Dy Dy O Dy Dy O O O O Ba", "tags": "0111011001111001111101001101100101010000011001100000110001111011000011011112221212222212111212112221222111221211112221221212112112111111222221211111111111111111111", "positions_angstrom": [[8.967, 6.445, 8.181], [4.412, 1.626, 13.984], [2.023, 7.814, 12.9], [5.12, 6.824, 9.694], [9.405, 0.626, 8.067], [8.286, 9.152, 14.34], [9.518, 4.697, 10.332], [9.169, 3.607, 6.312], [5.308, 5.463, 5.353], [1.576, 3.711, 10.393], [5.592, 9.707, 15.106], [8.959, 0.132, 14.545], [1.482, 8.225, 11.397], [7.286, 8.563, 7.945], [1.901, 3.538, 7.594], [3.963, 2.629, 12.792], [9.258, -0.043, 10.806], [2.037, 4.378, 8.992], [9.859, 10.231, 9.311], [3.155, 9.57, 9.904], [4.008, 9.13, 7.434], [3.63, 4.734, 9.167], [6.119, 5.39, 7.786], [0.86, 5.498, 8.854], [5.97, 7.323, 12.247], [5.766, 0.126, 11.314], [3.455, 10.267, 8.429], [1.304, 0.223, 11.929], [1.776, 9.671, 10.734], [6.698, 5.622, 6.234], [3.082, 10.198, 5.272], [9.715, 8.679, 8.975], [2.336, 0.606, 7.605], [10.267, 0.815, 11.765], [7.866, 4.524, 5.887], [3.79, 1.828, 11.382], [9.377, 0.523, 6.44], [7.292, 7.122, 5.878], [1.704, 3.716, 5.991], [3.676, 7.601, 5.138], [1.979, 0.696, 6.01], [0.928, 10.332, 9.525], [9.997, 2.737, 15.737], [3.804, 6.419, 7.318], [4.608, 0.813, 8.952], [6.444, 3.589, 11.407], [6.637, 5.155, 10.998], [8.884, 2.026, 5.988], [8.414, 7.812, 8.855], [9.402, 3.874, 7.897], [4.685, 5.792, 8.509], [0.396, 0.261, 5.863], [2.198, 6.198, 12.867], [3.353, 8.688, 13.21], [2.661, 4.949, 5.428], [9.754, 5.168, 8.802], [0.123, 4.007, 5.63], [0.972, 8.212, 14.075], [0.131, 3.817, 11.182], [5.145, 3.756, 12.466], [9.721, 0.81, 13.279], [7.172, 8.71, 6.311], [2.525, 5.01, 13.941], [6.008, 2.596, 10.223], [8.358, 9.813, 5.942], [4.127, 9.036, 5.817], [3.829, 6.07, 5.735], [2.122, 2.226, 5.435], [6.333, 6.737, 10.774], [5.058, 1.266, 10.451], [5.762, 9.239, 5.645], [7.678, 7.478, 10.257], [2.495, 4.586, 17.906], [7.674, 5.065, 16.48], [4.248, 6.518, 19.381], [4.497, 9.091, 22.045], [0.996, 5.21, 23.525], [2.744, 1.255, 23.148], [6.963, 8.765, 16.218], [7.993, 3.847, 22.055], [6.306, 7.038, 19.509], [2.746, 6.507, 23.153], [9.735, 5.257, 21.573], [7.997, 7.655, 23.579], [9.733, 0.006, 21.562], [0.995, 7.653, 23.575], [4.627, 9.129, 19.98], [0.995, 3.844, 22.05], [9.546, 0.078, 18.485], [8.832, 7.959, 16.826], [7.62, 3.103, 17.238], [6.248, 7.977, 21.764], [6.04, 8.286, 17.947], [2.744, 5.256, 21.569], [2.19, 2.316, 16.663], [0.848, 3.803, 16.684], [7.993, 2.402, 23.577], [7.995, 9.093, 22.045], [9.742, 2.731, 21.761], [9.682, 5.027, 19.404], [9.744, 7.977, 21.761], [0.994, 9.092, 22.046], [7.99, -0.04, 23.519], [0.998, 4.115, 20.018], [8.916, 1.485, 17.093], [0.931, 9.489, 19.941], [9.741, 1.256, 23.147], [6.243, 2.73, 21.763], [2.886, 9.906, 19.178], [6.246, 5.259, 21.571], [7.021, 1.582, 19.373], [9.953, 0.048, 15.809], [3.356, 2.589, 18.312], [7.919, 1.322, 14.934], [4.496, -0.043, 23.518], [2.747, 2.727, 21.758], [0.995, 2.4, 23.57], [10.561, 1.08, 19.759], [6.242, 0.007, 21.559], [4.496, 7.652, 23.575], [8.074, 3.955, 19.971], [2.745, 7.977, 21.761], [7.655, 9.012, 19.903], [6.247, 6.506, 23.158], [7.121, 0.144, 17.19], [6.358, 3.389, 18.958], [6.243, 1.253, 23.148], [9.654, 5.063, 17.345], [10.138, 2.56, 18.398], [0.987, -0.04, 23.518], [6.217, -0.163, 19.149], [0.73, 6.645, 19.239], [2.43, 5.661, 19.586], [5.045, 2.93, 17.336], [1.446, 5.005, 15.177], [1.948, 1.281, 19.214], [7.992, 5.21, 23.535], [9.744, 6.507, 23.157], [4.492, 2.399, 23.577], [4.495, 3.844, 22.052], [2.742, 0.004, 21.565], [4.358, 0.721, 18.522], [4.495, 5.209, 23.527], [4.445, 3.597, 19.839], [8.37, 6.602, 19.504], [5.962, 5.558, 13.785], [7.652, 3.139, 12.298], [9.653, 8.327, 18.915], [10.178, 2.257, 11.132], [6.476, 5.424, 18.147], [2.601, 9.09, 17.462], [3.926, 6.893, 16.728], [8.698, 5.536, 14.695], [9.689, 7.41, 14.938], [5.907, 1.84, 15.646], [10.578, 4.269, 12.697], [8.985, 3.448, 13.898], [5.36, 9.369, 12.962], [2.688, 3.524, 13.262], [6.477, 6.787, 15.597], [6.729, 3.932, 15.03], [3.982, 5.438, 14.546], [2.137, 0.035, 15.229]]}, "notes_on_the_results": {"known_limit": "Where our DFT code holds a lanthanide's 4f shell in the core, it uses pslibrary's PAW files with an added f projector. That projector was set by agreement with VASP, so a repeat in VASP isn't wholly independent. "}, "run_times": ["melt and quench of 2 cells with the learned potential PET-MAD, 64 runs (163 atoms): 2,041 to 4,757 s each on 4 vCPUs (AMD EPYC, Intel Xeon).", "r²SCAN relaxation in our DFT code, 128 runs (163 atoms): 119 to 1,450 s each on 16 vCPUs (AMD EPYC, Intel Xeon).", "HSE06 single point in our DFT code, 4 runs (163 atoms): 458 to 1,595 s each on 16 vCPUs (AMD EPYC, Intel Xeon)."]}